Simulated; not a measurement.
{"formula": "LaMn4S8", "space_group": "R-3m", "property": "electric field gradients and quadrupole couplings", "method": {"name": "r²SCAN", "program": "dft", "known_error": "In our tests on 74 crystals, none a known magnet or with a U, 83 quadrupole couplings lay typically 10% from the measured ones, but small ones can be far off, and in four salts with nearly degenerate d orbitals Fe's Mössbauer splittings were mostly 1.6 to 3 times too large."}, "notes": ["The gradients are for atoms at rest. Vzz is the tensor's principal value of largest size. A coupling is the size of eQVzz/h, for the isotope's tabulated quadrupole moment Q (Stone, IAEA, INDC(NDS)-0833, 2021). A site's number counts its element's sites in the structure's order.", "The gradients are those of the magnetic state, whose order, uneven filling of the orbitals or slight distortion can give a site a gradient or an asymmetry that the structure's symmetry forbids. Where it makes a site's atoms differ, the largest is given. An NQR line leaves out the hyperfine field of that order, which would split it.", "The remaining notes are on the crystal's structure and ground state.", "Without a U, r²SCAN can turn an insulating sulfide or selenide with moments into a metal, as r²SCAN did GaV₄S₈ in our tests, though most such metals had no gap in HSE06 either.", "r²SCAN can give a metal moments that are too large, or that the real one lacks, and can choose the wrong order."], "caution": "Some of these results are doubtful; see the notes after them.", "values": {"sites": {"La": {"Vzz_1e21_V_per_m2": -17.4, "asymmetry": 0.0, "isotope": "139La", "quadrupole_coupling_size_MHz": 86.5, "highest_NQR_line_MHz": 18.5}, "Mn1": {"Vzz_1e21_V_per_m2": 0.71, "asymmetry": 0.0, "Vzz_axis": "along c", "isotope": "55Mn", "quadrupole_coupling_size_MHz": 5.7, "highest_NQR_line_MHz": 1.71}, "Mn2": {"Vzz_1e21_V_per_m2": -1.3, "asymmetry": 0.45, "Vzz_axis": "towards a neighbouring S", "isotope": "55Mn", "quadrupole_coupling_size_MHz": 10.4, "highest_NQR_line_MHz": 3.0}, "S1": {"Vzz_1e21_V_per_m2": -2.86, "asymmetry": 0.0, "isotope": "33S", "quadrupole_coupling_size_MHz": 4.8, "highest_NQR_line_MHz": 2.4}, "S2": {"Vzz_1e21_V_per_m2": -6.0, "asymmetry": 0.45, "isotope": "33S", "quadrupole_coupling_size_MHz": 10.1, "highest_NQR_line_MHz": 5.2}}}, "structure": {"cell": {"a": 7.027, "c": 20.413}, "sites": [["La", "3a", 0, 0, 0], ["Mn", "3b", 0, 0, 0.5], ["Mn", "9d", 0.5, 0, 0.5], ["S", "6c", 0, 0, 0.2303], ["S", "18h", 0.1623, 0.8377, 0.1016]], "relaxed_in": "r²SCAN", "starting_structure": "a calculated one from the Alexandria database"}, "ground_state": {"method": "r²SCAN", "program": "dft", "energy_above_hull_meV_per_atom": 85, "magnetic_order": "ferrimagnetic", "kind_of_order_is_decided_in_this_method": false}, "notes_on_the_results": {"notes": ["By Löwdin's projections, Mn1's d orbitals hold 5.38 electrons, and dxy + dx²−y² − (dxz + dyz)/2 − dz² is +0.01, with z along the axis of Vzz; Mn2's d orbitals hold 5.36 electrons, and dxy + dx²−y² − (dxz + dyz)/2 − dz² is −0.02, with z along the axis of Vzz. These counts move charge from anions to cations, so they compare only between sites with like neighbours, and to about 0.03 electron. A positive imbalance makes Vzz more positive, but uneven p orbitals, which aren't counted, often outweigh it.", "At La, S1 and S2, a coarser mesh of k-points may change the gradient by up to a quarter, or by 0.04 × 10²¹ V/m² where it is small.", "The remaining notes are on the crystal's structure and ground state.", "The magnetic order is undecided, since the lowest states are too close to rank with confidence.", "The Mn ions lie on a symmetry axis and, by a rough count from the net moment, may have their d level partly filled, and no run started from a Jahn–Teller distortion that alternates from ion to ion. So r²SCAN could have missed a gap that needs such a distortion, or an order of the orbitals or charges."]}, "run_times": {"this_property": ["r²SCAN single point with electric field gradients, 2 runs (13 atoms, spin-polarised): 20 s (7×7×7 k-mesh) and 29 s (9×9×9 k-mesh) on 16 vCPUs (AMD EPYC).", "r²SCAN single point (13 atoms, 400 k-points, spin-polarised): 25 s on 16 vCPUs (AMD EPYC).", "Together these used 20 vCPU-minutes."]}}